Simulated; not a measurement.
{"formula": "C10H10F6O", "space_group": "P-1", "property": "electric field gradients and quadrupole couplings", "method": {"name": "r²SCAN+rVV10", "program": "dft", "known_error": "In our tests on 74 crystals, 83 quadrupole couplings of various elements lay typically 10% from the measured ones, and within 25% four times in five, though small ones can be far off."}, "notes": ["The gradients are for atoms at rest. Vzz is the tensor's principal value of largest size. A coupling is the size of eQVzz/h, for the isotope's tabulated quadrupole moment Q (Stone, IAEA, INDC(NDS)-0833, 2021). A site's number counts its element's sites in the structure's order.", "Our tests had no ²H. Where water or a CH₃, NH₃ or NH₄ group turns, a measured coupling is an average, and can be far smaller.", "The remaining notes are on the crystal's structure and ground state.", "In a crystal of molecules, the gap in r²SCAN+rVV10 was typically 35 to 45% narrower than by G₀W₀ in our tests."], "caution": "Some of these results are doubtful; see the notes after them.", "values": {"sites": {"C1": {"Vzz_1e21_V_per_m2": 0.81, "asymmetry": 0.64}, "C2": {"Vzz_1e21_V_per_m2": 1.09, "asymmetry": 0.76}, "C3": {"Vzz_1e21_V_per_m2": -0.77, "asymmetry": 0.99}, "C4": {"Vzz_1e21_V_per_m2": 1.01, "asymmetry": 0.71}, "C5": {"Vzz_1e21_V_per_m2": 2.98, "asymmetry": 0.12}, "C6": {"Vzz_1e21_V_per_m2": 5.07, "asymmetry": 0.26}, "C7": {"Vzz_1e21_V_per_m2": 5.12, "asymmetry": 0.34}, "C8": {"Vzz_1e21_V_per_m2": 4.45, "asymmetry": 0.45}, "C9": {"Vzz_1e21_V_per_m2": -4.62, "asymmetry": 0.73}, "C10": {"Vzz_1e21_V_per_m2": -4.41, "asymmetry": 0.76}, "H1": {"Vzz_1e21_V_per_m2": 2.82, "asymmetry": 0.06, "isotope": "2H", "quadrupole_coupling_size_MHz": 0.195, "highest_NQR_line_MHz": 0.149}, "H2": {"Vzz_1e21_V_per_m2": 2.69, "asymmetry": 0.04, "isotope": "2H", "quadrupole_coupling_size_MHz": 0.186, "highest_NQR_line_MHz": 0.141}, "H3": {"Vzz_1e21_V_per_m2": 2.75, "asymmetry": 0.03, "isotope": "2H", "quadrupole_coupling_size_MHz": 0.19, "highest_NQR_line_MHz": 0.144}, "H4": {"Vzz_1e21_V_per_m2": 2.75, "asymmetry": 0.03, "isotope": "2H", "quadrupole_coupling_size_MHz": 0.19, "highest_NQR_line_MHz": 0.144}, "H5": {"Vzz_1e21_V_per_m2": 2.73, "asymmetry": 0.04, "isotope": "2H", "quadrupole_coupling_size_MHz": 0.189, "highest_NQR_line_MHz": 0.143}, "H6": {"Vzz_1e21_V_per_m2": 2.72, "asymmetry": 0.02, "isotope": "2H", "quadrupole_coupling_size_MHz": 0.188, "highest_NQR_line_MHz": 0.142}, "H7": {"Vzz_1e21_V_per_m2": 2.73, "asymmetry": 0.04, "isotope": "2H", "quadrupole_coupling_size_MHz": 0.189, "highest_NQR_line_MHz": 0.143}, "H8": {"Vzz_1e21_V_per_m2": 2.7, "asymmetry": 0.03, "isotope": "2H", "quadrupole_coupling_size_MHz": 0.186, "highest_NQR_line_MHz": 0.141}, "H9": {"Vzz_1e21_V_per_m2": 2.73, "asymmetry": 0.03, "isotope": "2H", "quadrupole_coupling_size_MHz": 0.189, "highest_NQR_line_MHz": 0.143}, "H10": {"Vzz_1e21_V_per_m2": 2.41, "asymmetry": 0.09, "isotope": "2H", "quadrupole_coupling_size_MHz": 0.167, "highest_NQR_line_MHz": 0.129}, "O": {"Vzz_1e21_V_per_m2": -17.3, "asymmetry": 0.3, "Vzz_axis": "at 90° to its shortest bond (to C)", "isotope": "17O", "quadrupole_coupling_size_MHz": 10.7, "highest_NQR_line_MHz": 3.16}, "F1": {"Vzz_1e21_V_per_m2": 29.0, "asymmetry": 0.03}, "F2": {"Vzz_1e21_V_per_m2": 28.4, "asymmetry": 0.09}, "F3": {"Vzz_1e21_V_per_m2": 28.0, "asymmetry": 0.08}, "F4": {"Vzz_1e21_V_per_m2": 27.7, "asymmetry": 0.06}, "F5": {"Vzz_1e21_V_per_m2": 27.8, "asymmetry": 0.14}, "F6": {"Vzz_1e21_V_per_m2": 28.1, "asymmetry": 0.1}}}, "structure": {"cell": {"a": 5.923, "b": 7.733, "c": 10.995, "alpha": 80.12, "beta": 86.78, "gamma": 79.45}, "sites": [["C", "2i", 0.02, 0.24, 0.3766], ["C", "2i", 0.0301, 0.0551, 0.3425], ["C", "2i", 0.065, 0.045, 0.205], ["C", "2i", 0.1317, 0.8505, 0.8775], ["C", "2i", 0.1515, 0.6551, 0.8819], ["C", "2i", 0.2187, 0.6552, 0.6124], ["C", "2i", 0.2421, 0.4541, 0.6124], ["C", "2i", 0.3439, 0.5429, 0.865], ["C", "2i", 0.3575, 0.3551, 0.8446], ["C", "2i", 0.4067, 0.334, 0.7073], ["H", "2i", -0.0048, 0.5989, 0.8942], ["H", "2i", 0.0877, 0.2262, 0.4694], ["H", "2i", 0.087, 0.905, 0.1946], ["H", "2i", 0.0972, 0.8803, 0.9712], ["H", "2i", 0.1303, 0.3192, 0.317], ["H", "2i", 0.1277, 0.9934, 0.6235], ["H", "2i", 0.1723, 0.9646, 0.3913], ["H", "2i", 0.2256, 0.0905, 0.171], ["H", "2i", 0.2943, 0.8928, 0.8459], ["H", "2i", 0.3129, 0.4269, 0.5218], ["O", "2i", 0.3909, 0.721, 0.5918], ["F", "2i", 0.0315, 0.3992, 0.6313], ["F", "2i", 0.156, 0.2992, 0.8799], ["F", "2i", 0.3782, 0.6352, 0.3226], ["F", "2i", 0.4035, 0.1614, 0.6983], ["F", "2i", 0.4494, 0.4056, 0.1511], ["F", "2i", 0.4737, 0.7578, 0.0881]], "relaxed_in": "r²SCAN+rVV10", "starting_structure": "a measured one from the Crystallography Open Database"}, "ground_state": {"method": "r²SCAN+rVV10", "program": "dft", "energy_above_hull_meV_per_atom": 284, "magnetic_order": "none"}, "notes_on_the_results": {"notes": ["By Löwdin's projections, O's p orbital along the axis of Vzz holds 1.84 electrons, and the two across it 1.44 each on average. These counts move charge from anions to cations, so they compare only between sites with like neighbours, and to about 0.03 electron. In our tests such counts followed large changes of a gradient, but not always those of about 10%.", "Where the asymmetry is near 1, Vzz's sign and axis say little.", "The remaining notes are on the crystal's structure and ground state.", "Its volume ends 8% smaller than in the measured structure from which it began. The calculation leaves out thermal and zero-point expansion."]}, "run_times": {"this_property": ["r²SCAN+rVV10 single point with electric field gradients (54 atoms, 100 k-points): 26 s on 16 vCPUs (AMD EPYC).", "r²SCAN+rVV10 single point (54 atoms, 100 k-points): 36 s on 16 vCPUs (AMD EPYC).", "Together these used 17 vCPU-minutes."]}}